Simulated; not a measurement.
{"formula": "Ti4Rh3Ir", "space_group": "P4/mmm", "property": "Bader charges", "method": {"name": "r²SCAN, with Bader's analysis of the density", "program": "our DFT code", "known_error": "In our tests on over 100 crystals, our DFT code's and VASP's mean charges of an element differed by 0.01 e in the median, and by about 0.3 e at most, in perchlorates, where our DFT code's match a calculation with all the electrons."}, "notes": ["Sites are numbered by element in the order of the structure's list, and are given only where an element's atoms differ by 0.05 e or more.", "A Bader charge is not an oxidation state: in a salt it's usually smaller, and in an alloy it also counts how the atoms share the space.", "Our own script averages the atoms' charges, and gives any maximum of the density on a bond between two like atoms of a non-metal or metalloid to those atoms.", "Electrons between the atoms, as in an electride, count as an atom's unless the density has a maximum there.", "The values leave out spin–orbit coupling."], "values": {"mean_charges_e": {"Ti": 1.46, "Rh": -1.41, "Ir": -1.6}, "charges_of_unlike_sites_e": {"Ti1": 1.43, "Ti2": 1.49}, "mean_basin_volumes_Å3": {"Ti": 9.4, "Rh": 19.7, "Ir": 21.1}}, "structure": {"cell": {"a": 2.939, "c": 13.658}, "sites": [["Ti", "2g", 0, 0, 0.1246], ["Ti", "2g", 0, 0, 0.3741], ["Rh", "1c", 0.5, 0.5, 0], ["Rh", "2h", 0.5, 0.5, 0.2479], ["Ir", "1d", 0.5, 0.5, 0.5]], "relaxed_in": "r²SCAN", "starting_structure": "a calculated one from the Alexandria database"}, "ground_state": {"method": "r²SCAN", "program": "our DFT code", "energy_above_hull_meV_per_atom": 27, "magnetic_order": "none"}, "run_times": {"this_property": ["Our DFT code, r²SCAN single point with Bader charges (8 atoms, 864 k-points): 24 s on 4 vCPUs (AMD EPYC)."]}}